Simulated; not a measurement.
{"formula": "Na2Ag2TiS4", "space_group": "I-42m", "property": "electric field gradients and quadrupole couplings", "method": {"name": "r²SCAN+rVV10", "program": "dft", "known_error": "In our tests on 74 crystals, 83 quadrupole couplings of various elements lay typically 10% from the measured ones, and within 25% four times in five, though small ones can be far off."}, "notes": ["The gradients are for atoms at rest. Vzz is the tensor's principal value of largest size. A coupling is the size of eQVzz/h, for the isotope's tabulated quadrupole moment Q (Stone, IAEA, INDC(NDS)-0833, 2021).", "The remaining notes are on the crystal's structure and ground state.", "r²SCAN+rVV10 puts Cu's and Ag's filled d levels too high, so such a compound's gap is typically 0.6 to 1.1 eV too narrow, and can close."], "structure": {"cell": {"a": 6.046, "c": 11.919}, "sites": [["Na", "4e", 0, 0, 0.2925], ["Ag", "4c", 0, 0.5, 0], ["Ti", "2a", 0, 0, 0], ["S", "8i", 0.2131, 0.2131, 0.1148]], "relaxed_in": "r²SCAN+rVV10", "starting_structure": "a calculated one, made by putting other elements into a structure from the Materials Project or the Crystallography Open Database and relaxing it with the learned potential PET-OMat"}, "values": {"sites": {"Na": {"Vzz_1e21_V_per_m2": 0.58, "asymmetry": 0.63, "Vzz_axis": "at right angles to c", "isotope": "23Na", "quadrupole_coupling_size_MHz": 1.45, "highest_NQR_line_MHz": 0.774}, "Ag": {"Vzz_1e21_V_per_m2": -4.84, "asymmetry": 0.14}, "Ti": {"Vzz_1e21_V_per_m2": -0.75, "asymmetry": 0.0, "isotope": "49Ti", "quadrupole_coupling_size_MHz": 4.5, "highest_NQR_line_MHz": 0.964}, "S": {"Vzz_1e21_V_per_m2": 4.27, "asymmetry": 0.52, "isotope": "33S", "quadrupole_coupling_size_MHz": 7.17, "highest_NQR_line_MHz": 3.74}}}, "ground_state": {"method": "r²SCAN+rVV10", "program": "dft", "energy_above_hull_meV_per_atom": 27, "magnetic_order": "none"}, "run_times": {"this_property": ["r²SCAN+rVV10 single point with electric field gradients (9 atoms, 200 k-points): 47 s on 4 vCPUs (Intel Xeon)."]}}